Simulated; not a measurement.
{"formula": "Li2Pd3B", "space_group": "P4_332", "property": "relaxed structure and ground state", "method": {"name": "B3LYP", "program": "dft", "in_general": "The crystal is relaxed with density functional theory in a plane-wave PAW code, using B3LYP, a hybrid functional that was fitted to molecules, with a fifth of exact exchange, with spin. DFT starts from a learned potential's guess (PET-MAD or PET-OMat) where that lies near the starting structure, and from the starting structure too where the guess goes far. A few collinear magnetic orders are tried wherever a moment survives, and the relaxation keeps the starting symmetry unless such an order lowers it. All this is at 0 K, for perfectly ordered crystals, without zero-point energy, spin–orbit coupling, a Hubbard U or long-range dispersion forces. Here r²SCAN relaxes each crystal first and searches its magnetic orders. B3LYP then relaxes it again on a coarser k-mesh, and its energy is corrected to the usual mesh by the change that r²SCAN shows between the two. In HSE06, where we tested it, that leaves an error of about 2 meV per atom in an insulator, and up to 20 in a metal. Where both functionals give a crystal no moments and a gap of over 0.15 eV, and r²SCAN shows that the coarser mesh displaces its structure, that is corrected in the same way."}, "notes": ["B3LYP began from r²SCAN's result, and ran on a coarser k-mesh. Its energy is corrected to the usual mesh by the change that r²SCAN shows between the two, which in a metal leaves it uncertain by 5 to 20 meV per atom."], "values": {"volume_Å3_per_atom": 13.47, "density_g_per_cm3": 7.07, "formation_energy_eV_per_atom": -0.577, "band_gap_eV": 0.0, "magnetic_order": "none"}, "structure": {"cell": {"a": 6.863}, "sites": [["Li", "8c", 0.4463, 0.4463, 0.4463], ["Pd", "12d", 0.125, 0.694, 0.556], ["B", "4a", 0.125, 0.125, 0.125]], "relaxed_in": "B3LYP", "starting_structure": "a measured one from the Crystallography Open Database", "before_relaxation": {"space_group": "P4_332", "cell": {"a": 6.753}, "sites": [["Li", "8c", 0.4428, 0.4428, 0.4428], ["Pd", "12d", 0.125, 0.6958, 0.5542], ["B", "4a", 0.125, 0.125, 0.125]]}}, "measured": ["Measured at an unlisted temperature: a = 6.753 Å (Eibenstein and Jung, Journal of Solid State Chemistry, 1997; COD 1511224). The relaxed volume is 5.0% larger. In the measured cell, the relaxed fractional coordinates put every atom within 0.05 Å of its measured place."], "notes_on_the_results": {"notes": ["Relaxed Li₂Pd₃B: space group P4_332, 24 atoms in the primitive cell, 13.47 Å³ per atom, 7.07 g/cm³", "Neighbours: Li has 3 Li at 2.62 Å and 9 Pd (3 at 2.76, 3 at 2.88 and 3 at 2.89 Å). Pd has 2 B at 2.17 Å (151° apart), 6 Li (2 at 2.76, 2 at 2.88 and 2 at 2.89 Å) and 6 Pd (4 at 2.82 and 2 at 3.04 Å). B has 6 Pd at 2.17 Å.", "Formation energy: −0.577 eV per atom, from bcc Li (space group Im-3m), fcc Pd (space group Fm-3m, ferromagnetic in the lowest state that our search found in B3LYP, unlike the real metal) and α-rhombohedral B (space group R-3m).", "Magnetism: no moments. No lower state with moments came from a search in r²SCAN, or from a start with high spins in B3LYP.", "r²SCAN had relaxed the crystal to 12.94 Å³ per atom.", "Band gap (B3LYP): none, so it is a metal."]}, "run_times": {"this_calculation": ["r²SCAN single point, 8 runs (24 atoms): from 11 s (128 k-points, light settings) to 28 s (7×7×7 k-mesh) on 4 vCPUs (AMD EPYC), summing to 2.2 min.", "r²SCAN single point, 5 runs: from 9 s (24 atoms, 500 k-points) to 45 s (48 atoms, 54 k-points, spin-polarised, light settings) on 16 vCPUs (AMD EPYC), summing to 2.1 min.", "r²SCAN relaxation (24 atoms, 128 k-points, 4 steps): 7 s on 16 vCPUs (AMD EPYC).", "B3LYP single point (24 atoms, 54 k-points): 1.7 min on 16 vCPUs (AMD EPYC).", "B3LYP single point, 2 runs (24 atoms, 54 k-points, spin-polarised): 94 s to 6.7 min each on 32 vCPUs.", "B3LYP relaxation (24 atoms, 54 k-points, 5 steps): 8.2 min on 16 vCPUs (Intel Xeon).", "Together these used 7.8 vCPU-hours."]}}